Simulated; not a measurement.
{"formula": "NiF2", "space_group": "P4_2/mnm", "property": "relaxed structure and ground state", "method": {"name": "vdW-DF2", "program": "VASP 6.6.1", "in_general": "The crystal is relaxed with density functional theory in VASP, a plane-wave PAW code, using vdW-DF2, a nonlocal van der Waals functional, with spin. DFT starts from a learned potential's guess (PET-MAD or PET-OMat) where that lies near the starting structure, and from the starting structure too where the guess goes far. A few collinear magnetic orders are tried wherever a moment survives, and the relaxation keeps the starting symmetry unless such an order lowers it. All this is at 0 K, for perfectly ordered crystals, without zero-point energy, spin–orbit coupling or a Hubbard U. VASP gives the energies, forces and stresses, and our own optimiser moves the atoms and the cell, with the stress corrected for the finite cutoff.", "caveats": ["This functional's exchange is a GGA's, which makes a magnetic insulator's gap far too narrow, or closes it. In our test rev-vdW-DF2 gave NiCl₂ 1.0 eV, where HSE06 gave 4.2."]}, "notes": ["This functional's exchange is a GGA's, which makes a magnetic insulator's gap far too narrow, or closes it. In our test rev-vdW-DF2 gave NiCl₂ 1.0 eV, where HSE06 gave 4.2."], "structure": {"cell": {"a": 4.774, "c": 3.164}, "sites": [["Ni", "2a", 0, 0, 0], ["F", "4f", 0.3033, 0.3033, 0]], "relaxed_in": "vdW-DF2", "starting_structure": "a measured one from the Crystallography Open Database", "before_relaxation": {"space_group": "P4_2/mnm", "cell": {"a": 4.65, "c": 3.084}, "sites": [["Ni", "2a", 0, 0, 0], ["F", "4f", 0.3036, 0.3036, 0]]}}, "values": {"volume_Å3_per_atom": 12.02, "density_g_per_cm3": 4.45, "formation_energy_eV_per_atom": -2.074, "band_gap_eV": 1.59, "least_direct_gap_eV": 1.63, "magnetic_order": "antiferromagnetic", "net_spin_moment_μB_per_formula_unit": 0.0, "largest_atomic_spin_moment_μB": 1.63}, "measured": ["Measured at an unlisted temperature: a = 4.650 Å and c = 3.084 Å (Costa et al., Acta Crystallographica B, 1993; COD 2100985). The relaxed volume is 8.1% larger. In the measured cell, the relaxed fractional coordinates put every atom within 0.01 Å of its measured place."], "notes_on_the_results": {"notes": ["Relaxed NiF₂: space group P4_2/mnm, 6 atoms in the primitive cell, 12.02 Å³ per atom, 4.45 g/cm³", "Neighbours: Ni has 6 F (2 at 2.05 and 4 at 2.07 Å) [NiF₆ octahedron, angles 80 to 100°]. F has 3 Ni (1 at 2.05 and 2 at 2.07 Å). The shortest Ni–Ni distance is 3.16 Å.", "Formation energy: −2.074 eV per atom, from ferromagnetic fcc Ni (space group Fm-3m) and F₂ molecules.", "Magnetism: antiferromagnetic, with no net moment. Spins are parallel out to 3.16 Å, and opposed in all of the Ni–Ni pairs at 3.73 Å and in none at 4.77 Å. The spins form alternating (100) layers, 2.4 Å apart. The moments within atomic spheres, whose radii are about 0.4 of each atom's shortest bond and so grow with it, are Ni ±1.63, F ±0.04 μB.", "This is the lowest state found from ten collinear starts. On the structure relaxed from parallel spins, rougher runs with fewer k-points give the states these energies in meV per Ni, by the share of Ni–Ni pairs that are opposed: this order (none at 3.19 Å, all at 3.73 Å and none at 4.77 Å), −51; half at 3.19 Å, 3/4 at 3.73 Å and none at 4.77 Å, −43; all at 3.19 Å, half at 3.73 Å and half at 4.77 Å, −35; all at 3.19 Å, half at 3.73 Å and all at 4.77 Å, −34; parallel, 0. With each relaxed and with the full k-points, this state lies 52 meV per Ni below parallel spins. The list leaves out further states, from −34 up.", "Band gap (vdW-DF2): 1.59 eV, indirect, from Γ to M. The least direct gap is 1.63 eV, at M."]}, "run_times": {"this_calculation": ["VASP, vdW-DF2 single point, 13 runs: from 17 s (6 atoms, 54 k-points, light settings) to 96 s (12 atoms, 32 k-points, spin-polarised, light settings) on 16 vCPUs, summing to 9.9 min.", "VASP, vdW-DF2 single point, 2 runs (24 atoms, 18 k-points, spin-polarised, light settings): 77 s to 1.8 min each on 32 vCPUs (AMD EPYC).", "The learned potential PET-OMat, finite-difference Hessian to precondition DFT's relaxation, 2 runs (6 atoms): 6 to 11 s each on 4 vCPUs (AMD EPYC).", "VASP, vdW-DF2 relaxation, 2 runs (6 atoms, spin-polarised, 3 steps): 88 s (72 k-points) and 2.0 min (300 k-points) on 16 vCPUs (Intel Xeon).", "VASP, vdW-DF2 single point with band energies (6 atoms, 300 k-points, bands at 150 k-points, spin-polarised): 95 s on 16 vCPUs (AMD EPYC).", "Together these used 5.7 vCPU-hours."]}}